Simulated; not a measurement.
{"formula": "HfMoSi", "space_group": "Pnma", "property": "relaxed structure and formation energy", "method": {"name": "r²SCAN", "program": "dft", "known_error": "On alloys and other crystals with few anions or none in our tests, it missed measured formation enthalpies by 0.05 eV per atom and volumes by 1.5% on average. Its competing phases and elements may have used one too. Put on one zero, their energies agreed within 0.13 meV per atom in nine of ten, but about one magnetic run in fifty ended in another state."}, "notes": ["A learned potential took the relaxation's first steps, and DFT finished it. No distortion of lower symmetry was looked for, except any that an order of spins or orbitals brings, so the crystal may be unstable against one.", "The values with spin–orbit coupling rest on a further run, with no atom moved. All the others leave it out.", "The hull is built from a list of measured and predicted phases of these elements, in the same method. Most of those were relaxed by a learned potential and then loosely by DFT, which in a few left the potential's cell as it was.", "In our tests the cohesive energies of 22 transition metals missed by 0.4 eV per atom on average, and a compound carries its elements' errors in proportion.", "The states at the Fermi level are averaged over about 0.1 eV.", "The formation energy is relative to hcp Hf, bcc Mo and diamond Si.", "Our list of phases has no other structure of this formula, so none was compared."], "structure": {"cell": {"a": 6.928, "b": 3.486, "c": 8.174}, "sites": [["Hf", "4c", 0.044, 0.25, 0.1674], ["Mo", "4c", 0.1338, 0.25, 0.5625], ["Si", "4c", 0.2565, 0.25, 0.8631]], "relaxed_in": "r²SCAN", "before_relaxation": {"source": "a calculated one from the Materials Project", "space_group": "Pnma", "cell": {"a": 6.935, "b": 3.48, "c": 8.168}, "sites": [["Hf", "4c", 0.0448, 0.25, 0.1674], ["Mo", "4c", 0.1337, 0.25, 0.5625], ["Si", "4c", 0.2556, 0.25, 0.8632]]}}, "values": {"formation_energy_eV_per_atom": -0.74, "energy_above_hull_meV_per_atom": 0, "cohesive_energy_eV_per_atom": 6.29, "band_gap_eV": 0.0, "states_at_fermi_level_per_eV_per_atom": 0.38, "unenhanced_sommerfeld_coefficient_mJ_per_K2_per_mol_of_atoms": 0.91, "density_g_per_cm3": 10.18, "volume_Å3_per_atom": 16.45, "magnetic_order": "none", "formation_energy_with_spin_orbit_eV_per_atom": -0.742, "band_gap_with_spin_orbit_eV": 0.0, "states_at_fermi_level_with_spin_orbit_per_eV_per_atom": 0.38, "dimensions_of_bonding": 3, "is_polar": false, "nearest_neighbours_Å": {"Mo–Si": 2.5, "Hf–Si": 2.73}, "neighbours": {"Hf": "5 Si (2 at 2.73, 2 at 2.74 and 1 at 2.89 Å), 6 Mo at 2.96 to 3.41 Å and 4 Hf (2 at 3.30 and 2 at 3.49 Å)", "Mo": "4 Si (2 at 2.50, 1 at 2.60 and 1 at 2.68 Å), 2 Mo at 2.74 Å and 6 Hf at 2.96 to 3.41 Å", "Si": "4 Mo (2 at 2.50, 1 at 2.60 and 1 at 2.68 Å) and 5 Hf (2 at 2.73, 2 at 2.74 and 1 at 2.89 Å)"}, "shortest_distances_of_other_pairs_Å": {"Si–Si": 3.49}, "lowest_mixture_of_other_formulas": [{"formula": "Hf2MoSi2", "space_group": "P4/mbm", "share_of_atoms": 0.833, "formation_energy_eV_per_atom": -0.812, "structure_is_from": "OQMD"}, {"formula": "Mo", "share_of_atoms": 0.167}], "energy_above_that_mixture_meV_per_atom": -63}, "notes_on_the_results": {"notes": ["The relaxed crystal is itself among the listed phases, one from the Materials Project, and the Materials Project or the COD lists a sample in its space group.", "No lower state came from starting with parallel spins."]}, "run_times": {"relaxation_and_ground_state": ["r²SCAN single point, 5 runs (12 atoms): from 13 s (168 k-points, light settings) to 29 s (432 k-points) on 4 vCPUs (AMD EPYC), summing to 1.7 min.", "r²SCAN relaxation (12 atoms, 192 k-points, 6 steps): 15 s on 16 vCPUs (Intel Xeon).", "r²SCAN single point with band energies (12 atoms, 240 k-points, bands at 204 k-points): 9 s on 16 vCPUs (AMD EPYC).", "r²SCAN single point with density of states (12 atoms, 108 k-points, 864-point k-mesh for the density of states): 7 s on 16 vCPUs (AMD EPYC).", "r²SCAN+SOC single point with density of states (12 atoms, 108 k-points, 864-point k-mesh for the density of states): 38 s on 16 vCPUs (AMD EPYC).", "Together these used 25 vCPU-minutes."]}}